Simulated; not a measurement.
{"formula": "Ca2ScRuO6", "space_group": "P2_1/c", "property": "relaxed structure and formation energy", "method": {"name": "r²SCAN", "program": "dft", "known_error": "On oxides and halides in our tests, it missed measured formation enthalpies by 0.07 eV per atom and volumes by 1% on average. Its competing phases and elements may have used any of our builds. Put on one zero, their energies agreed within 0.13 meV per atom in nine of ten, but about one magnetic run in fifty ended in another state."}, "notes": ["A learned potential took the relaxation's first steps, and DFT finished it. No distortion of lower symmetry was looked for, except any that an order of spins or orbitals brings, so the crystal may be unstable against one.", "The hull is built from a list of measured and predicted phases of these elements, in the same method. Most of those were relaxed by a learned potential and then loosely by DFT, which in a few left the potential's cell as it was.", "In our tests the cohesive energies of 22 transition metals missed by 0.4 eV per atom on average, and a compound carries its elements' errors in proportion.", "A label such as O1 counts that element's sites, in the structure's order.", "The formation energy is relative to fcc Ca, hcp Sc (ferromagnetic in r²SCAN, unlike the real metal; the moments lower that metal by about 40 meV per Sc atom), hcp Ru and O₂ molecules.", "Our list of phases has no other structure of this formula, so none was compared.", "The calculation leaves out spin–orbit coupling, which is strong on Ru, and can change or remove the moments, and with them the order and any gap.", "r²SCAN can choose the wrong magnetic order, or give one to a crystal that really has none."], "caution": "Some of these results are doubtful; see the notes after them.", "values": {"formation_energy_eV_per_atom": -2.769, "energy_above_hull_meV_per_atom": 0, "cohesive_energy_eV_per_atom": 5.92, "band_gap_eV": 0.98, "gap_is_direct": false, "least_direct_gap_eV": 1.2, "density_g_per_cm3": 4.52, "volume_Å3_per_atom": 11.83, "magnetic_order": "antiferromagnetic", "kind_of_order_is_decided_in_this_method": true, "net_moment_μB_per_formula_unit": 0.0, "dimensions_of_bonding": 3, "is_polar": false, "nearest_neighbours_Å": {"Ru–O": 1.95, "Sc–O": 2.08, "Ca–O": 2.33}, "neighbours": {"Ca": "8 O at 2.33 to 2.74 Å [1 more O at 3.19 Å]", "Sc": "6 O (2 at 2.08 and 4 at 2.09 Å) [ScO₆ octahedron]", "Ru": "6 O (4 at 1.95 and 2 at 1.96 Å) [RuO₆ octahedron]", "O1": "1 Ru at 1.95 Å, 1 Sc at 2.08 Å (Ru–O–Sc 149°) and 2 Ca at 2.33 and 2.41 Å", "O2": "1 Ru at 1.95 Å, 1 Sc at 2.09 Å (Ru–O–Sc 150°) and 3 Ca (1 at 2.36, 1 at 2.59 and 1 at 2.74 Å)", "O3": "1 Ru at 1.96 Å, 1 Sc at 2.09 Å (Ru–O–Sc 149°) and 3 Ca (1 at 2.37, 1 at 2.58 and 1 at 2.74 Å)"}, "shortest_distances_of_other_pairs_Å": {"Ca–Sc": 3.17, "Ca–Ru": 3.17, "Ca–Ca": 3.8, "Sc–Ru": 3.89}, "lowest_mixture_of_other_formulas": [{"formula": "Ca4Ru2O9", "space_group": "P2_1/c", "share_of_atoms": 0.75, "formation_energy_eV_per_atom": -2.36, "structure_is_by_analogy": true}, {"formula": "Sc2O3", "space_group": "Ia-3", "share_of_atoms": 0.25, "formation_energy_eV_per_atom": -3.857, "structure_is_from": "the Materials Project"}], "energy_above_that_mixture_meV_per_atom": -34}, "structure": {"cell": {"a": 5.436, "b": 5.6, "c": 9.466, "beta": 124.83}, "sites": [["Ca", "4e", 0.2629, 0.0534, 0.7497], ["Sc", "2a", 0, 0, 0], ["Ru", "2d", 0.5, 0, 0.5], ["O", "4e", 0.1656, 0.0298, 0.2589], ["O", "4e", 0.2586, 0.6962, 0.0476], ["O", "4e", 0.358, 0.2127, 0.0504]], "relaxed_in": "r²SCAN", "before_relaxation": {"source": "a calculated one from the Alexandria database", "space_group": "P2_1/c", "cell": {"a": 5.489, "b": 5.663, "c": 9.562, "beta": 124.79}, "sites": [["Ca", "4e", 0.2631, 0.054, 0.7496], ["Sc", "2a", 0, 0, 0], ["Ru", "2d", 0.5, 0, 0.5], ["O", "4e", 0.1627, 0.0313, 0.2581], ["O", "4e", 0.2582, 0.6966, 0.0487], ["O", "4e", 0.3591, 0.2115, 0.0517]]}}, "notes_on_the_results": {"notes": ["Through its 8 O, Ca shares faces with 1 Sc and 1 Ru, edges with 4 Ca, 2 Sc and 2 Ru, and corners with 6 Ca, 1 Sc and 1 Ru. Through its 6 O, Sc shares faces with 2 Ca, edges with 4 Ca, and corners with 2 Ca and 6 Ru. Through its 6 O, Ru shares faces with 2 Ca, edges with 4 Ca, and corners with 2 Ca and 6 Sc.", "The relaxed crystal is itself among the listed phases, one from Alexandria.", "The band gap is indirect, from the zone-boundary point k = (0.5, 0.5, 0) to the zone-boundary point k = (0, 0, 0.5). The least direct gap lies at the zone-boundary point k = (0, 0, 0.5). Here k is in the reciprocal axes of the conventional cell.", "Without a U, the gap in r²SCAN of a compound with moments on an open d shell can be several times too narrow."]}, "run_times": {"relaxation_and_ground_state": ["The learned potential PET-MAD, first guess at the structure, which DFT may not use (20 atoms): 11 s on 4 vCPUs (AMD EPYC).", "r²SCAN single point, 2 runs (20 atoms): 13 s (60 k-points, light settings) and 16 s (36 k-points, spin-polarised) on 4 vCPUs (AMD EPYC).", "r²SCAN single point, 13 runs (spin-polarised): from 7 s (20 atoms, 64 k-points, light settings) to 30 s (40 atoms, 36 k-points, light settings) on 16 vCPUs (AMD EPYC), summing to 4.0 min.", "r²SCAN relaxation (20 atoms, 72 k-points, spin-polarised, 5 steps): 14 s on 16 vCPUs (AMD EPYC).", "r²SCAN single point with band energies, 2 runs (20 atoms, 168 k-points, spin-polarised): 40 s (bands at 33 k-points) and 41 s (bands at 280 k-points) on 16 vCPUs (AMD EPYC).", "Together these used 92 vCPU-minutes."]}}